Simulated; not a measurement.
{"formula": "CaCo3As2", "space_group": "C2/m", "property": "orbital make-up of the electronic states", "method": {"name": "r²SCAN, with Löwdin's projections of the states", "program": "our DFT code", "known_error": "In our tests on 61 crystals, our DFT code and VASP agreed within 0.05 eV on a centre and 1 point on a share nine times in ten, but another choice of orbitals often changes a share by 10 to 60% of itself, and typically moves a centre by 0.1 eV, or by 0.3 for an early metal's d and 0.7 for a metal's p."}, "notes": ["Our DFT code projects the states on free atoms' orbitals, made orthogonal by Löwdin's method, and our own script averages over energy, so counts and shares are approximate.", "A shell's centre is the mean energy of the middle 80% of its filled states, over all its element's atoms, and its marks are the means around their 10% and 90% points. Its count includes its share of the bonds, so a formally empty shell has one too.", "Energies are from the Fermi level, and states are counted down to −12 eV, or −17 for As 4s and As 4p. A shell may have gaps between its marks, so its centre is a mean and needn't be a level. Weight in a distant band can pull a mark far out, and the centre too.", "Densities of states are of both spins, and are converged to about 5%, except beside narrow peaks and in dips. Those at the Fermi level are averaged over about 0.1 eV, so beside a steep edge they take in its tail.", "The rest of the states lies in shells that aren't named, such as most elements' outer s, or in no orbital, as between the atoms. Most metals' empty p shells aren't projected on, so their neighbours' counts and shares take in part of that weight.", "The empty d shell of Ca is projected on for the shares, and not for the counts.", "The d shell of Ca is wide enough to take in part of the neighbours' states, so its weight at the Fermi level can be too high.", "The remaining notes are on the crystal's structure and ground state.", "r²SCAN puts the magnetic metals Cr, Fe and Co too low in energy beside many of their compounds, so one that has been made can seem unstable, most of all where that element is among its competing phases.", "r²SCAN can give a metal moments that are too large, or that the real one lacks, and can choose the wrong order."], "caution": "The crystal's structure or ground state is in some doubt; see the notes after the results.", "structure": {"cell": {"a": 14.746, "b": 3.86, "c": 7.273, "beta": 115.32}, "sites": [["Ca", "4i", 0.1464, 0, 0.0619], ["Co", "4i", 0.0429, 0, 0.392], ["Co", "4i", 0.3034, 0, 0.5367], ["Co", "4i", 0.4142, 0, 0.3577], ["As", "4i", 0.1904, 0, 0.6969], ["As", "4i", 0.4759, 0, 0.7988]], "relaxed_in": "r²SCAN", "starting_structure": "a calculated one from the Alexandria database"}, "values": {"filled_shells": {"Co 3d": {"electrons_per_atom": 7.9, "centre_eV": -2.29, "lower_mark_eV": -4.4, "upper_mark_eV": -0.6}, "As 4s": {"electrons_per_atom": 1.7, "centre_eV": -11.98, "lower_mark_eV": -13.1, "upper_mark_eV": -7.2}, "As 4p": {"electrons_per_atom": 4.1, "centre_eV": -4.19, "lower_mark_eV": -6.3, "upper_mark_eV": -1.2}}, "states_at_the_fermi_level_per_eV_per_atom": 0.49, "mean_states_per_eV_per_atom_in_ranges_from_the_fermi_level": {"−1.5 to 0 eV": 1.0, "−0.3 to 0 eV": 0.71, "0 to 0.3 eV": 0.42, "0 to 1.5 eV": 0.63}, "shares_at_the_fermi_level_percent": {"Co 3d": 68, "As 4p": 19, "Ca 3d": 6, "As 4s": 1, "the rest": 6}, "states_at_the_fermi_level_per_eV_per_atom_of_its_element": {"Ca 3d": 0.19, "Co 3d": 0.67, "As 4s": 0.019, "As 4p": 0.28}}, "ground_state": {"method": "r²SCAN", "program": "our DFT code", "energy_above_hull_meV_per_atom": 82, "magnetic_order": "ferromagnetic", "kind_of_order_is_decided_in_this_method": false}, "notes_on_the_results": {"notes": ["Within 1.5 eV of the Fermi level the density of states, per eV and atom and averaged over about 0.1 eV, is highest (1.19) at −1.35 eV. Within 1.5 eV of the Fermi level it is lowest (0.42) at +0.15 eV.", "The remaining notes are on the crystal's structure and ground state.", "The magnetic order is undecided, since the lowest states are too close to rank with confidence."]}, "run_times": {"this_property": ["Our DFT code, r²SCAN single point with density of states, 2 runs (12 atoms, 600 k-points, 3,240-point k-mesh for the density of states, spin-polarised): 4.4 to 6.3 min each on 16 vCPUs (Intel Xeon).", "Of these, the runs added for the analysis of the shells (methods run: r²SCAN) used 1.7 vCPU-hours.", "Of these, the runs added for the analysis of the Fermi level (methods run: r²SCAN) used 70 vCPU-minutes.", "A calculation may also rest on runs that weren't added for it."]}}